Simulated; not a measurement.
{"formula": "CaAuSn", "space_group": "Pnma", "property": "relaxed structure and formation energy", "method": {"name": "r²SCAN", "program": "our DFT code", "known_error": "On alloys and other crystals with few anions or none in our tests, it missed measured formation enthalpies by 0.05 eV per atom and volumes by 1.5% on average. Its competing phases and elements may have used any of our builds. Put on one zero, their energies agreed within 0.13 meV per atom in nine of ten, but about one magnetic run in fifty ended in another state."}, "notes": ["A learned potential took the relaxation's first steps, and DFT finished it. No distortion of lower symmetry was looked for, except any that an order of spins or orbitals brings, so the crystal may be unstable against one.", "The values with spin–orbit coupling rest on a further run, with no atom moved. All the others leave it out. In our tests on six compounds, our DFT code and VASP differed by 0.01 eV per atom on average in the coupling's effect on the formation energy.", "The hull is built from a list of measured and predicted phases of these elements, in the same method. Most of those were relaxed by a learned potential and then loosely by DFT, which in a few left the potential's cell as it was.", "In our tests the cohesive energies of 22 transition metals missed by 0.4 eV per atom on average, and a compound carries its elements' errors in proportion.", "The states at the Fermi level are averaged over about 0.1 eV.", "A label such as Ca1 counts that element's sites, in the structure's order.", "The formation energy is relative to fcc Ca, fcc Au and grey Sn.", "r²SCAN puts grey tin, the reference for Sn, about 0.1 eV per atom too far below white tin, the metal (against the real difference in Mehl et al., arXiv:2010.07168). So a metal's formation energy can be about 0.1 eV too high for each Sn atom, as our fit to measured intermetallics also finds, with a wide scatter. That changes its energy above the hull only where elemental Sn is a competing phase."], "values": {"formation_energy_eV_per_atom": -0.802, "energy_above_hull_meV_per_atom": 0, "cohesive_energy_eV_per_atom": 3.72, "band_gap_eV": 0.0, "states_at_fermi_level_per_eV_per_atom": 0.29, "unenhanced_sommerfeld_coefficient_mJ_per_K2_per_mol_of_atoms": 0.68, "density_g_per_cm3": 8.22, "volume_Å3_per_atom": 23.97, "magnetic_order": "none", "formation_energy_with_spin_orbit_eV_per_atom": -0.815, "band_gap_with_spin_orbit_eV": 0.0, "states_at_fermi_level_with_spin_orbit_per_eV_per_atom": 0.29, "dimensions_of_bonding": 3, "is_polar": false, "nearest_neighbours_Å": {"Au–Sn": 2.74, "Ca–Au": 3.16, "Ca–Sn": 3.25}, "neighbours": {"Ca1 and Ca4": "6 Au at 3.19 to 3.43 Å, 6 Sn at 3.26 to 3.39 Å and 2 Ca at 3.73 to 3.82 Å", "Ca2": "6 Sn (3 at 3.26 and 3 at 3.27 Å), 6 Au at 3.40 to 3.51 Å and 2 Ca at 3.73 and 3.74 Å", "Ca3 and Ca5": "6 Au at 3.16 to 3.43 Å, 6 Sn at 3.25 to 3.43 Å and 2 Ca at 3.74 to 3.82 Å", "Au1 and Au2": "3 Sn at 2.74 to 2.76 Å, 6 Ca at 3.16 to 3.51 Å and 1 Au at 3.33 Å", "Au3, Au4 and Au5": "4 Sn at 2.75 to 3.01 Å and 6 Ca at 3.21 to 3.43 Å", "Sn1, Sn2 and Sn3": "4 Au at 2.74 to 3.01 Å and 6 Ca at 3.25 to 3.40 Å", "Sn4 and Sn5": "3 Au at 2.75 to 2.79 Å, 1 Sn at 2.97 Å and 6 Ca at 3.26 to 3.43 Å"}, "lowest_mixture_of_other_formulas": [{"formula": "Ca4Au5Sn3", "space_group": "Cm", "share_of_atoms": 0.667, "formation_energy_eV_per_atom": -0.784, "structure_is_by_analogy": true}, {"formula": "Ca2AuSn2", "space_group": "C2/m", "share_of_atoms": 0.278, "formation_energy_eV_per_atom": -0.775, "structure_is_from": "Alexandria"}, {"formula": "Sn", "share_of_atoms": 0.056}], "energy_above_that_mixture_meV_per_atom": -64}, "measured": ["Measured at an unlisted temperature: a = 36.903 Å, b = 4.705 Å and c = 8.136 Å (Kußmann et al., Zeitschrift für anorganische und allgemeine Chemie, 1998; COD 1510063). The relaxed volume is 1.8% larger. In the measured cell, the relaxed fractional coordinates put every atom within 0.03 Å of its measured place.", "Measured: volume 23.54 Å³/atom (diffraction)."], "structure": {"cell": {"a": 37.133, "b": 4.734, "c": 8.18}, "sites": [["Ca", "4c", 0.0009, 0.25, 0.2164], ["Ca", "4c", 0.0999, 0.25, 0.2911], ["Ca", "4c", 0.1992, 0.25, 0.2098], ["Ca", "4c", 0.2987, 0.25, 0.2883], ["Ca", "4c", 0.3999, 0.25, 0.2079], ["Au", "4c", 0.0552, 0.25, 0.9149], ["Au", "4c", 0.1448, 0.25, 0.9133], ["Au", "4c", 0.2408, 0.25, 0.5843], ["Au", "4c", 0.3398, 0.25, 0.913], ["Au", "4c", 0.4599, 0.25, 0.9139], ["Sn", "4c", 0.041, 0.25, 0.5864], ["Sn", "4c", 0.1598, 0.25, 0.5852], ["Sn", "4c", 0.2605, 0.25, 0.9117], ["Sn", "4c", 0.3602, 0.25, 0.5843], ["Sn", "4c", 0.4403, 0.25, 0.5848]], "relaxed_in": "r²SCAN", "before_relaxation": {"source": "a measured one from the Crystallography Open Database", "space_group": "Pnma", "cell": {"a": 36.903, "b": 4.705, "c": 8.136}, "sites": [["Ca", "4c", 0.0009, 0.25, 0.2152], ["Ca", "4c", 0.1, 0.25, 0.2891], ["Ca", "4c", 0.1993, 0.25, 0.2083], ["Ca", "4c", 0.2988, 0.25, 0.2896], ["Ca", "4c", 0.3995, 0.25, 0.2083], ["Au", "4c", 0.0558, 0.25, 0.9142], ["Au", "4c", 0.1442, 0.25, 0.9125], ["Au", "4c", 0.2416, 0.25, 0.5847], ["Au", "4c", 0.3402, 0.25, 0.9129], ["Au", "4c", 0.4597, 0.25, 0.915], ["Sn", "4c", 0.0409, 0.25, 0.585], ["Sn", "4c", 0.1593, 0.25, 0.5843], ["Sn", "4c", 0.2602, 0.25, 0.9117], ["Sn", "4c", 0.3599, 0.25, 0.584], ["Sn", "4c", 0.4404, 0.25, 0.5846]]}}, "notes_on_the_results": {"notes": ["Another structure of this formula, in space group Imm2, lies 1 meV per atom above the crystal, which counts as a tie, and has nearly the same volume.", "The relaxed crystal is itself among the listed phases, one from the Materials Project, and the Materials Project or the COD lists a sample in its space group.", "No lower state came from starting with parallel spins."]}, "run_times": {"relaxation_and_ground_state": ["The learned potential PET-MAD, first guess at the structure, which DFT may not use (60 atoms): 15 s on 4 vCPUs (AMD EPYC).", "Our DFT code, r²SCAN single point, 5 runs (60 atoms): from 27 s (15 k-points, spin-polarised) to 2.6 min (64 k-points) on 16 vCPUs, summing to 5.7 min.", "Our DFT code, r²SCAN relaxation (60 atoms, 32 k-points, 6 steps): 95 s on 16 vCPUs (Intel Xeon).", "Our DFT code, r²SCAN single point with band energies (60 atoms, 40 k-points, bands at 68 k-points): 4.7 min on 16 vCPUs (Intel Xeon).", "Our DFT code, r²SCAN single point with density of states (60 atoms, 18 k-points, 144-point k-mesh for the density of states): 2.2 min on 16 vCPUs (Intel Xeon).", "Our DFT code, r²SCAN+SOC single point with density of states (60 atoms, 18 k-points, 144-point k-mesh for the density of states): 15 min on 16 vCPUs (Intel Xeon).", "Together these used 7.7 vCPU-hours."]}}